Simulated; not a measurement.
{"formula": "Y4Mg5Ni2", "space_group": "P2/m", "property": "electric field gradients and quadrupole couplings", "method": {"name": "r²SCAN", "program": "our DFT code", "known_error": "In our tests on 74 crystals, 83 quadrupole couplings of various elements lay typically 10% from the measured ones, and within 25% four times in five, though small ones can be far off."}, "notes": ["The gradients are for atoms at rest. Vzz is the tensor's principal value of largest size. A coupling is the size of eQVzz/h, for the isotope's tabulated quadrupole moment Q (Stone, IAEA, INDC(NDS)-0833, 2021). A site's number counts its element's sites in the structure's order.", "The gradient at Ni is less sure than the known error says. In our repeats of gradients over 0.3 × 10²¹ V/m² that passed our other checks, our DFT code's and VASP's sizes differed by over a quarter at 17 of 48 sites of Ni and 12 of 44 of Ir, against 4% of all others."], "caution": "Some of these results are doubtful; see the notes after them.", "structure": {"cell": {"a": 7.91, "b": 3.534, "c": 9.637, "beta": 93.28}, "sites": [["Y", "2m", 0.2936, 0, 0.5504], ["Y", "2m", 0.3367, 0, 0.1609], ["Mg", "1b", 0, 0.5, 0], ["Mg", "2n", 0.046, 0.5, 0.3264], ["Mg", "2n", 0.3164, 0.5, 0.8491], ["Ni", "2n", 0.4397, 0.5, 0.3652]], "relaxed_in": "r²SCAN", "starting_structure": "a calculated one from the Alexandria database"}, "values": {"sites": {"Y1": {"Vzz_1e21_V_per_m2": 0.72, "asymmetry": 0.17}, "Y2": {"Vzz_1e21_V_per_m2": 3.69, "asymmetry": 0.76}, "Mg1": {"Vzz_1e21_V_per_m2": -2.17, "asymmetry": 0.4, "Vzz_axis": "at 57° to its shortest bond (to Mg)", "isotope": "25Mg", "quadrupole_coupling_size_MHz": 10.4, "highest_NQR_line_MHz": 3.04}, "Mg2": {"Vzz_1e21_V_per_m2": -1.16, "asymmetry": 0.64, "Vzz_axis": "at 19° to its shortest bond (to Ni)", "isotope": "25Mg", "quadrupole_coupling_size_MHz": 5.6, "highest_NQR_line_MHz": 1.57}, "Mg3": {"Vzz_1e21_V_per_m2": -1.46, "asymmetry": 0.4, "Vzz_axis": "at 25° to its shortest bond (to Ni)", "isotope": "25Mg", "quadrupole_coupling_size_MHz": 7.02, "highest_NQR_line_MHz": 2.04}, "Ni": {"Vzz_1e21_V_per_m2": 5.38, "asymmetry": 0.07, "isotope": "61Ni", "quadrupole_coupling_size_MHz": 21.1, "highest_NQR_line_MHz": 10.5}}}, "ground_state": {"method": "r²SCAN", "program": "our DFT code", "energy_above_hull_meV_per_atom": 44, "magnetic_order": "none"}, "notes_on_the_results": {"notes": ["At Y1, Y2 and Ni, a coarser mesh of k-points may change the gradient by up to a quarter, or by 0.04 × 10²¹ V/m² where it is small."]}, "run_times": {"this_property": ["Our DFT code, r²SCAN single point with electric field gradients, 2 runs (11 atoms): 13 s (330 k-points) and 21 s (720 k-points) on 16 vCPUs (AMD EPYC)."]}}